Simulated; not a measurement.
{"film": "amorphous In–Mg oxide (In:Mg = 5:1)", "defect": "one added H", "series": "Added H atoms in amorphous In–Mg oxide (In:Mg = 5:1), from site to site", "method": "Plane-wave PAW DFT in our DFT code, at the one k-point (¼, ¼, ¼) and at the film's own fixed lattice. r²SCAN found the structures, with the middle of a smooth cutoff at 330 eV in the searches and then at 540 eV. HSE06, DD-PBE0 and HISS are single points at those structures, at 510 eV. DD-PBE0 has 1/ε∞ = 0.254 of exact exchange, by the film's calculated ε∞, and HISS is a double range-separated hybrid. An even number of electrons was relaxed without spin, and then tested for a lower magnetic state in r²SCAN, but in the hybrids only at saddles with a narrow gap. \"HSE06, relaxed\" is no single point, but has each structure converged again in HSE06. At each charge DFT relaxed starting structures about the site, and for a full shell that stayed there a learned potential proposed more. The lowest form at the site was taken, which needn't be the lowest in the cell. Where hops were searched, it then settled, step by step, into any lower minimum that it reaches with its electrons kept, either over less than 0.2 eV or, if that minimum is no hop away, by a way no higher than its lowest hop. Values are for the settled form unless they say otherwise. H was searched throughout one sphere, of radius 3.5 Å about an O, so its forms lie at different places. At +1 it's a hydroxyl. At −1 it was searched as H⁻ on metal, and separately as a hydroxyl beside two electrons that metals trap within 4.2 Å of the H, and a level takes the lower of those in each method unless it says otherwise. That second search mostly began by drawing two metals together as the O between them made way, or by making room for a lone pair on any Sn, Sb or Ge. It had no learned potential, hops or settling, so how fast its form arises is unknown, and charge 0 wasn't started from it. A formation energy has the Fermi level at the conduction edge, counts O from ½O₂ and H from ½H₂ at rest, and has Kumagai and Oba's correction for a charge's images. A level (q/q′) is the Fermi level at which those charges tie. Levels are counted from the same method's conduction edge in the perfect cell, with its atoms at rest, so a negative one is in the gap and a positive one in the band. That edge is at Γ, from a 2×2×2 mesh. Electrons that spread over more than a quarter of the atoms are the band's, and give no value. Atoms' shares and charges, lengths and harmonic wavenumbers are r²SCAN's. A free energy adds the ideal gas and three modes for each atom that comes or goes, and no other change in the film's vibrations or edges. To see whether the glass itself had relaxed, each full shell's form was undone, with any missing O put back in the best of up to 25 holes. A form one hop away wasn't, and may include such a gain. It's the end of one of the lowest few hops, and others may end lower. A metal counts as bonded to O and to H within 2.65 and 2.45 Å for In and 2.65 and 2.45 Å for Mg. A bond to O is broken or made if it passes that by 0.15 Å on both sides. Coordinates are in Å from the O, the vacant site, the H or the middle of two H.", "film's_making": "The film is modelled by 6 cubic and periodic cells of 145 atoms, with no surface and no hydrogen of their own. They're fully oxidised (In at +3, Mg at +2), so no cation dopes them, and they have no carriers. A learned potential cooled each from a melt, at 30 K/ps from 1,900 to 700 K, at no pressure. Its cations began mixed at random, and cells so small can't show whether they would separate. 2 more of this film's cells were dropped for beginning to crystallise. r²SCAN relaxed the cells to zero pressure, though a cube keeps a shear stress, mostly of 1 to 2 GPa, and aged them: it put a vacancy (neutral, and +2) or a proton at each O, or a hydride beside each metal atom, relaxed, undid that and relaxed again, and kept forms that were over 0.04 eV lower with no O–O or metal–metal bond. A wider search can still find lower ones. A sputtered or ALD film isn't made so, and its structure may differ.", "known_errors": "A random sample of defects was repeated, across some tens of amorphous oxides of In or Sn with various other cations. At the same structures, 34 r²SCAN levels differed in VASP by 0.03 eV, and 70 formation energies by 0.05 (root mean squares; 2 and 4% of the gap). From each method's conduction edge, 136 levels lay on average 0.53 eV higher in r²SCAN than in the RPA with G₀W₀'s edge, and 0.38 higher in HSE06 (20 and 14% of G₀W₀'s gap). DD-PBE0's and HISS's differed from the RPA's by 2 and 4% of it (root mean squares), though their gaps are 19 and 23% wider. None of those was a one-electron level, or that of a hydroxyl's own search. At 16 sites in ten oxides with other cations than In, Ga and Zn, about 50% more starts were added to r²SCAN's search for a hydroxyl at −1. Fourteen kept their energy within 0.05 eV. One came out 0.09 eV higher, and one 0.74 lower, which lowers its level by about a third of r²SCAN's gap. The following tests are of the same methods in amorphous In–Ga–Zn oxides. At 34 sites r²SCAN's search was repeated with twice the effort and another seed. Of their 60 forms, 49 kept their energy within 0.05 eV. Seven came out lower, by up to 0.4 eV (about 30% of r²SCAN's gap), and four higher, by up to 0.75. Forms in five compositions were relaxed again in cells eight times as large, in r²SCAN at the lower cutoff and with no new search. Some bare vacancies then gave their electrons to the band, and fell by 0.4 to 1.5 eV (30% of r²SCAN's gap or more), so the small cell can hold forms that a film wouldn't. They were all three neutral ones whose filled level lay within 0.3 eV of the conduction edge, three of 13 from there to 0.7, and seven of nine at +1 within 0.6, but none of 13 deeper forms. With electrons kept at the defect, 39 levels moved by 0.05 eV (root mean square; 4% of that gap), and 81 formation energies by 0.06, but 20 others, in which more than five atoms move over 0.5 Å, by 0.18 (15%). Those tests were made before the hydroxyl was searched at −1. With about twice the starts its energy stayed within 0.05 eV at 17 of 24 sites, fell at six, by up to 0.3 eV (about 25% of r²SCAN's gap), and rose at one, by 0.4. A site then also starts from the whole cell's other minima, which lowered about one in eight, by a median of 0.3 eV and up to 1.2. Others may be missed by as much. In cells eight times as large, 20 forms with two electrons trapped beside one H were relaxed again too. Five of the nine whose filled level lay over r²SCAN's conduction edge or within 0.3 eV of it gave them to the band, but none of 11 deeper ones. With their electrons kept, their levels moved by 0.05 eV (root mean square; 3% of r²SCAN's gap). With the hydroxyl, 13 r²SCAN levels differed in VASP by 0.02 eV (2% of the gap), and 11 lay on average 0.57 eV over the RPA's, HSE06's 0.36 over, DD-PBE0's 0.04 under and HISS's 0.06 over (19, 12, 1 and 2% of G₀W₀'s gap). The correction for images puts its whole charge at the H, which by a model of two point charges lowers its level by about 0.02 eV.", "lab_check": "Nothing that this method gives for defects in this film has been checked against measurements. Against six measured amorphous oxides with Sn or Mg, HSE06's gaps were on average 31% too narrow, and HISS's and DD-PBE0's 12 and 15% off (root mean squares). What follows is of the same method in oxides of In, Ga and Zn alone. We found no measured thermodynamic level or formation energy of this defect in an amorphous film, so those and their trends with composition are unchecked. r²SCAN and HSE06 make H a shallow donor in crystalline ZnO, In₂O₃ and β-Ga₂O₃, as H or muonium is observed to be, while DD-PBE0 and HISS put its (+1/−1) level 0.3 eV under β-Ga₂O₃'s conduction edge. In dense amorphous InGaZnO₄ each method makes the lowest H⁺ stabler than the lowest H⁻ up to the conduction edge, in all eight cells, and in HSE06 no neutral atom was stable at any of 58 sites, as measured carriers and muons imply. A hydroxyl beside two trapped electrons, which was searched after that check, is stabler than the cell's lowest H⁺ at the edge in one of them in DD-PBE0 and HISS, and in none in r²SCAN or HSE06. With no bar set, H⁻'s filled level there (at the 50 or so sites where it stood out from the valence band) was on average 27% shallower in HSE06 than a measured state that grows with H but may be OH's, and 3 to 6% deeper in HISS and DD-PBE0. Five of hydrogen's harmonic wavenumbers in crystalline ZnO and In₂O₃ were 5.3% from measured ones in r²SCAN (root mean square, with the stretches' anharmonicity taken out), which just misses our bar of 5%. HSE06's gap of amorphous InGaZnO₄ is 21% under measured ones, and DD-PBE0's and HISS's are 8 to 9% over.", "cell": {"atoms": "In50 Mg10 O85", "side_Å": 12.37, "film's_density_g/cm³": 6.47}, "site": "cell 2, site 135, an O that was chosen at random, apart from its cell's others", "cell's_gap_eV": {"r²SCAN": 1.14, "HSE06": 2.05, "DD-PBE0": 2.78, "HISS": 2.94, "HSE06, relaxed": 2.12}, "calculated_static_permittivity_in_the_correction": 14.6, "charges": [{"charge": "+1", "starting_structures": "59, of which 18 went to another place or bonding", "hydrogen_is": "a hydroxyl", "hydrogen": [{"nearest_O_Å": 1.005, "next_O_Å": 1.55, "between_those_O_Å": 2.55, "nearest_O's_metals": "In at 2.11 Å (5 O), In at 2.21 Å (6 O), In at 2.48 Å (6 O)", "Bader_charge_e": 0.62}], "from_the_chosen_site_Å": 0.84, "film's_change": {"furthest_move": "O by 0.97 Å", "move_over_0.5_Å": "2 O, 1 Mg and 2 In", "bonds_broken": "4 In–O and 1 Mg–O", "bonds_made": "2 In–O and 1 Mg–O"}, "atoms_within_3.5_Å_xyz": "H 0.00 0.00 0.00; O 0.95 0.20 0.26; O -1.45 -0.50 -0.27; Mg -1.14 0.26 -2.10; In 1.08 1.08 2.18; In -2.13 -0.50 1.72; O 0.79 0.65 -2.61; In -1.13 -2.57 -0.60; In 2.41 1.14 -1.10; In 2.27 -1.89 0.47; O 1.02 -2.75 -1.05; O -1.66 2.19 -1.56; O -0.69 0.47 3.11; O 0.07 2.83 1.65; O -0.97 -1.76 -2.66; In -1.58 2.91 0.39; O 2.98 -0.87 -1.25; O 2.47 -0.64 2.22; In 1.28 -1.48 -2.79", "H's_wavenumbers_cm⁻¹": [2863, 1163, 978], "formation_energy_eV": {"r²SCAN": -1.11, "HSE06": -1.05, "DD-PBE0": -0.73, "HISS": -0.72, "HSE06, relaxed": -1.02}, "of_which_the_images'_correction_in_r²SCAN_eV": 0.05}, {"charge": "0", "searched_without": "any start from the hydroxyl beside trapped electrons, which with one electron may be a form too, and the lowest", "starting_structures": "2, of which 2 gave electrons to the conduction band", "no_form": "r²SCAN found none here, and the hybrids weren't tried."}, {"charge": "−1", "searched_as": "H⁻ on metal", "starting_structures": "45, of which 5 went to another place or bonding and 14 gave electrons to the conduction band", "hydrogen_is": "H on metal", "hydrogen": [{"nearest_O_Å": 2.354, "its_metals": "In at 1.86 Å (6 O), In at 1.99 Å (5 O)", "Bader_charge_e": -0.46}], "from_the_chosen_site_Å": 2.68, "film's_change": {"furthest_move": "O by 1.10 Å", "move_over_0.5_Å": "2 O", "bonds_broken": "3 In–O", "bonds_made": "1 Mg–O"}, "atoms_within_3.5_Å_xyz": "H 0.00 0.00 0.00; In -1.14 -0.46 -1.40; In 1.82 0.56 -0.58; O -2.17 -0.58 0.71; O 1.04 -0.55 -2.27; O 2.37 -0.94 0.74; O 0.59 2.52 -0.96; O -2.12 1.46 -1.29; O 2.02 1.67 1.26; In -2.44 1.58 0.80; In -1.34 -1.51 2.45; In 1.99 -0.09 2.64; O -0.03 0.07 3.38; Mg -0.82 2.39 -2.41", "H's_wavenumbers_cm⁻¹": [1424, 1110, 558], "highest_filled_Kohn–Sham_level_with_over_8%_on_H,_where_near_or_over_the_valence_edge_eV": {"r²SCAN": -0.92, "HSE06": -1.71, "DD-PBE0": -2.42, "HISS": -2.51, "HSE06, relaxed": -1.77}, "formation_energy_eV": {"r²SCAN": 1.88, "HSE06": 1.6, "DD-PBE0": 1.27, "HISS": 1.07, "HSE06, relaxed": 1.56}, "of_which_the_images'_correction_in_r²SCAN_eV": 0.1, "to_add_for_a_free_energy_eV": {"for its H, against 0.05 bar of H₂": {"100 °C": 0.31}}}, {"charge": "−1", "searched_as": "a hydroxyl beside two trapped electrons", "starting_structures": "85, of which 7 went to another place or bonding, 58 gave electrons to the conduction band and 8 trapped their charge elsewhere in the film", "hydrogen_is": "a hydroxyl", "hydrogen": [{"nearest_O_Å": 0.992, "next_O_Å": 1.72, "between_those_O_Å": 2.69, "nearest_O's_metals": "In at 2.20 Å (5 O), In at 2.22 Å (5 O), In at 2.33 Å (4 O)", "Bader_charge_e": 0.61}], "trapped_electrons": {"of_the_highest_filled_level": "In with 3 O has 17% (and gains 0.57 e), In with 4 O has 17% (and gains 0.59 e)", "closest_of_those_metals": "In–In at 2.82 Å, against 3.28 in the perfect film"}, "from_the_chosen_site_Å": 3.47, "film's_change": {"furthest_move": "O by 3.70 Å", "move_over_0.5_Å": "6 O and 3 In", "bonds_broken": "8 In–O and 1 Mg–O", "bonds_made": "5 In–O and 1 Mg–O"}, "atoms_within_3.5_Å_xyz": "H 0.00 0.00 0.00; O -0.25 0.09 -0.95; O 0.03 -0.18 1.71; O 2.43 -0.58 -0.53; In -0.81 -2.05 1.31; In -1.78 1.69 -0.81; O -0.39 2.54 0.48; In 1.74 0.66 -2.02; In 2.09 -0.67 1.71; In -0.52 -1.62 -2.30; O -1.35 -2.59 -0.69; O 1.31 -2.53 0.98; In 0.15 1.81 2.43", "H's_wavenumbers_cm⁻¹": [3166, 1078, 977], "trapped_electrons'_Kohn–Sham_level_eV": {"r²SCAN": -0.59, "HSE06": -1.18, "DD-PBE0": -1.87, "HISS": -1.79, "HSE06, relaxed": -1.21}, "formation_energy_eV": {"r²SCAN": 1.41, "HSE06": 1.02, "DD-PBE0": 0.7, "HISS": 0.58, "HSE06, relaxed": 0.98}, "of_which_the_images'_correction_in_r²SCAN_eV": 0.06, "relaxed_at_+1,_in_r²SCAN_at_the_lower_cutoff": {"over_the_form_given_at_+1_eV": 1.2, "film's_furthest_atom_from_its_first_place_Å": 2.74}}], "level_(+1/−1)_from_the_conduction_edge_eV": {"r²SCAN": 1.26, "HSE06": 1.03, "DD-PBE0": 0.72, "HISS": 0.65, "HSE06, relaxed": 1.0}, "that_level_with_each_form_at_−1_eV": {"searched as H⁻ on metal": {"r²SCAN": 1.49, "HSE06": 1.33, "DD-PBE0": 1.0, "HISS": 0.89, "HSE06, relaxed": 1.29}, "searched as a hydroxyl beside two trapped electrons": {"r²SCAN": 1.26, "HSE06": 1.03, "DD-PBE0": 0.72, "HISS": 0.65, "HSE06, relaxed": 1.0}}, "stable_charge_at_the_conduction_edge,_before_any_hop": {"r²SCAN": "+1", "HSE06": "+1", "DD-PBE0": "+1", "HISS": "+1", "HSE06, relaxed": "+1"}, "those_methods_agree_on_it": true, "notes": ["At charge +1, the film doesn't go back once the defect is undone, but in r²SCAN stays 0.08 eV over where it began.", "In the second form at −1, a start whose charge was trapped further off, and so doesn't count as this defect's, lay 0.5 eV lower in the search.", "In the second form at −1, the film doesn't go back once the defect is undone, but in r²SCAN stays 1.07 eV over where it began."], "note_on_the_runs": "A run of rough relaxations has up to four, with the time of all and the steps of the longest.", "run_times": ["rough r²SCAN relaxations of a search, in our DFT code, 58 runs (145 to 146 atoms): 63 to 1,362 s each on 4 vCPUs (AMD EPYC, Intel Xeon).", "relaxations with a learned potential, and not DFT, 2 runs (146 atoms): 6 s each on one shared H100.", "r²SCAN relaxation and single point, in our DFT code, 6 runs (145 to 146 atoms): 157 to 529 s each on 8 vCPUs (AMD EPYC, Intel Xeon).", "single points in HSE06, DD-PBE0, HISS, with the search for lower states, in our DFT code, 3 runs (146 atoms): 770 to 1,235 s each on 16 vCPUs (AMD EPYC, Intel Xeon).", "HSE06 relaxation and single point, in our DFT code, 2 runs (145 to 146 atoms): 22 to 24 s each on one H100.", "r²SCAN force constants by finite differences, in our DFT code, 3 runs (146 atoms): 362 to 506 s each on 8 vCPUs (Intel Xeon).", "HSE06 relaxation and single point, in our DFT code, 2 runs (146 atoms): 284 to 555 s each on 16 vCPUs (AMD EPYC).", "the molecule H₂ in each method, in our DFT code (2 atoms): 42 s on one H200.", "single points in HSE06, DD-PBE0, HISS, with the search for lower states, in our DFT code (145 atoms): 40 s on one H100.", "single points in r²SCAN, HSE06, DD-PBE0, HISS, with the search for lower states, in our DFT code (145 atoms): 117 s on one H100.", "single points in HSE06, with the search for lower states, in our DFT code (145 atoms): 35 s on one H100."]}